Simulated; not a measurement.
{"formula": "Na2NpO3", "space_group": "C2/m", "property": "relaxed structure and formation energy", "method": {"name": "r²SCAN+U (U = 1 eV on Np)", "program": "dft", "known_error": "On 18 oxides and halides of Np and Pu in our tests, each left out of the fit of its elements' energies, it missed measured formation enthalpies by 0.04 eV per atom on average, but, partly against estimated enthalpies, it put some halides 0.05 to 0.27 too low."}, "notes": ["A learned potential took the relaxation's first steps, and DFT finished it. No distortion of lower symmetry was looked for, except any that an order of spins or orbitals brings, so the crystal may be unstable against one.", "The values with spin–orbit coupling rest on a further run, with no atom moved and the spins started along c. All the others leave it out.", "The hull is built from a list of measured and predicted phases of these elements, in the same method. Most of those were relaxed by a learned potential and then loosely by DFT, which in a few left the potential's cell as it was.", "The energies of the metals with a U, and of O₂, F₂ and Cl₂, each have a shift that is fitted to measured formation enthalpies.", "A label such as Na1 counts that element's sites, in the structure's order.", "The formation energy is relative to bcc Na, Np's fitted energy and O₂'s fitted energy.", "Our list of phases has no other structure of this formula, so none was compared.", "The moments on neptunium are the spins alone, without the orbital moment, which opposes the spin and is usually as large or larger. The real moments on neptunium, and their order, may be quite different, or they may vanish.", "Neptunium has no stable isotope, so this crystal is radioactive.", "The formation energy isn't corrected for spin–orbit coupling.", "In our tests on NpO₂ and PuO₂, the gap in r²SCAN+U was 0.9 to 1.4 eV too narrow (against the measured gaps in McCleskey et al., J. Appl. Phys. 113, 013515, 2013).", "With spin–orbit coupling a gap in r²SCAN+U is usually too narrow, so it needn't be nearer the real one than the gap without.", "r²SCAN+U can choose the wrong magnetic order, or give one to a crystal that really has none."], "caution": "Some of these results are doubtful; see the notes after them.", "structure": {"cell": {"a": 6.002, "b": 10.352, "c": 5.863, "beta": 110.34}, "sites": [["Na", "2a", 0, 0, 0], ["Na", "2d", 0, 0.5, 0.5], ["Na", "4g", 0, 0.3432, 0], ["Np", "4h", 0, 0.1672, 0.5], ["O", "4i", 0.2123, 0, 0.7237], ["O", "8j", 0.2439, 0.1816, 0.2819]], "relaxed_in": "r²SCAN+U (U = 1 eV on Np)", "before_relaxation": {"source": "a calculated one from the Alexandria database", "space_group": "C2/m", "cell": {"a": 5.971, "b": 10.31, "c": 5.942, "beta": 110.01}, "sites": [["Na", "2a", 0, 0, 0], ["Na", "2d", 0, 0.5, 0.5], ["Na", "4g", 0, 0.3415, 0], ["Np", "4h", 0, 0.167, 0.5], ["O", "4i", 0.21, 0, 0.7209], ["O", "8j", 0.2442, 0.1825, 0.285]]}}, "values": {"formation_energy_eV_per_atom": -2.675, "energy_above_hull_meV_per_atom": 0, "band_gap_eV": 1.92, "gap_is_direct": false, "least_direct_gap_eV": 2.07, "density_g_per_cm3": 6.44, "volume_Å3_per_atom": 14.23, "magnetic_order": "ferromagnetic", "kind_of_order_is_decided_in_this_method": false, "net_moment_μB_per_formula_unit": 3.0, "band_gap_with_spin_orbit_eV": 1.71, "dimensions_of_bonding": 3, "is_polar": false, "nearest_neighbours_Å": {"Np–O": 2.25, "Na–O": 2.38}, "neighbours": {"Na1": "6 O (2 at 2.38 and 4 at 2.59 Å) [NaO₆ octahedron, angles 83 to 97°]", "Na2": "6 O (4 at 2.48 and 2 at 2.51 Å) [NaO₆ octahedron, angles 82 to 98°]", "Na3": "6 O (2 at 2.45, 2 at 2.51 and 2 at 2.63 Å) [NaO₆ octahedron, angles 81 to 99°]", "Np": "6 O (2 at 2.25, 2 at 2.26 and 2 at 2.28 Å) [NpO₆ octahedron, angles 80 to 95°]", "O1": "2 Np at 2.28 Å and 4 Na (1 at 2.38 and 3 at 2.51 Å)", "O2": "2 Np at 2.25 and 2.26 Å and 4 Na at 2.45 to 2.63 Å"}, "shortest_distances_of_other_pairs_Å": {"Na–Na": 3.25, "Na–Np": 3.39, "Np–Np": 3.46}, "lowest_mixture_of_other_formulas": [{"formula": "Na3NpO4", "space_group": "Fmmm", "share_of_atoms": 0.667, "formation_energy_eV_per_atom": -2.529}, {"formula": "NpO2", "space_group": "Fm-3m", "share_of_atoms": 0.25, "formation_energy_eV_per_atom": -3.662, "structure_is_from": "the Materials Project"}, {"formula": "Na", "share_of_atoms": 0.083}], "energy_above_that_mixture_meV_per_atom": -73}, "notes_on_the_results": {"notes": ["Through their 6 O, Na1 and Na3 each share edges with 8 Na and 4 Np, and corners with 2 Na (Na–O–Na 169 to 170°) and 4 Np. Through its 6 O, Na2 shares edges with 6 Na and 6 Np, and corners with 6 Na (Na–O–Na 169 to 170°). Through its 6 O, Np shares edges with 9 Na and 3 Np, and corners with 6 Na.", "The relaxed crystal is itself among the listed phases, one from Alexandria.", "The magnetic order is undecided, since the lowest states are too close to rank with confidence.", "Occupations of the f shells' natural orbitals, out of 1 for each spin, with U = 1 eV on Np: Np, majority 0.99 × 3, 0.16, 0.13 × 2, 0.00 and minority 0.12, 0.09 × 2, 0.04, 0.03 × 2, 0.00. These 5f orbitals are found without spin–orbit coupling, which would mix them, so the real states are combinations of them.", "The electrons with a U may settle in several states, and this is the lowest that a search found in this cell.", "The band gap is indirect, from a point near k = (0.67, 0, −0.39) to the zone-boundary point k = (0, 0, 0.5). Both edges of the gap belong to the majority spin. The least direct gap within one spin lies at a point near k = (0.22, 0, −0.17). Here k is in the reciprocal axes of the conventional cell."]}, "run_times": {"relaxation_and_ground_state": ["The learned potential PET-OMat, first guess at the structure, which DFT may not use (12 atoms): 8 s on 4 vCPUs (Intel Xeon).", "r²SCAN+U single point, 7 runs (12 atoms): from 16 s (4×4×4 k-mesh, light settings) to 78 s (4×4×4 k-mesh, spin-polarised, light settings) on 4 vCPUs, summing to 4.0 min.", "r²SCAN+U single point, 15 runs (spin-polarised): from 9 s (24 atoms, 32 k-points, light settings) to 4.1 min (48 atoms, 96 k-points) on 16 vCPUs, summing to 9.7 min.", "r²SCAN+U search for the lowest filling of the orbitals, 2 runs (12 atoms, 20 k-points, spin-polarised, light settings): 20 s to 2.8 min each on 4 vCPUs.", "r²SCAN+U relaxation (12 atoms, 4×4×4 k-mesh, spin-polarised, 6 steps): 71 s on 16 vCPUs (Intel Xeon).", "r²SCAN+U single point with band energies, 2 runs (12 atoms, 384 k-points, spin-polarised): 55 s (bands at 95 k-points) and 58 s (bands at 40 k-points) on 16 vCPUs (Intel Xeon).", "r²SCAN+U single point with band energies (12 atoms, 36 k-points, bands at 16 k-points, spin-polarised): 38 s on 4 vCPUs (Intel Xeon).", "r²SCAN+U+SOC single point with band energies, 2 runs (12 atoms, 36 k-points): 35 s (bands at 16 k-points) and 2.5 min (with a search for the band edges over many further k-points) on 16 vCPUs (AMD EPYC).", "Together these used 4.8 vCPU-hours."]}}